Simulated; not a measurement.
{"formula": "KBH4", "space_group": "P4_2/nmc", "property": "relaxed structure and ground state", "method": {"name": "r²SCAN0", "program": "dft", "in_general": "The crystal is relaxed with density functional theory in a plane-wave PAW code, using r²SCAN0, a hybrid of r²SCAN with a quarter of exact exchange, with spin. DFT starts from a learned potential's guess (PET-MAD or PET-OMat) where that lies near the starting structure, and from the starting structure too where the guess goes far. A few collinear magnetic orders are tried wherever a moment survives, and the relaxation keeps the starting symmetry unless such an order lowers it. All this is at 0 K, for perfectly ordered crystals, without zero-point energy, spin–orbit coupling, a Hubbard U or long-range dispersion forces. Here r²SCAN relaxes each crystal first and searches its magnetic orders. r²SCAN0 then relaxes it again on a coarser k-mesh, and its energy is corrected to the usual mesh by the change that r²SCAN shows between the two. In HSE06, where we tested it, that leaves an error of about 2 meV per atom in an insulator, and up to 20 in a metal. Where both functionals give a crystal no moments and a gap of over 0.15 eV, and r²SCAN shows that the coarser mesh displaces its structure, that is corrected in the same way.", "caveats": ["At room temperature it is cubic, with its BH₄ ions oriented at random. This is the ordered tetragonal form that it takes when cold."]}, "structure": {"origin_choice": 2, "cell": {"a": 4.671, "c": 6.549}, "sites": [["K", "2a", 0.75, 0.25, 0.75], ["B", "2b", 0.75, 0.25, 0.25], ["H", "8g", 0.25, 0.5366, 0.6425]], "relaxed_in": "r²SCAN0", "starting_structure": "a measured one, of the deuterated compound, from the Crystallography Open Database", "before_relaxation": {"space_group": "P4_2/nmc", "origin_choice": 2, "cell": {"a": 4.684, "c": 6.571}, "sites": [["K", "2a", 0.75, 0.25, 0.75], ["B", "2b", 0.75, 0.25, 0.25], ["H", "8g", 0.25, 0.54, 0.644]]}}, "values": {"volume_Å3_per_atom": 11.91, "density_g_per_cm3": 1.25, "formation_energy_eV_per_atom": -0.464, "band_gap_eV": 8.38, "least_direct_gap_eV": 8.4, "magnetic_order": "none"}, "measured": ["Measured at an unlisted temperature: a = 4.684 Å and c = 6.571 Å (Renaudin et al., Journal of Alloys and Compounds 375, 98, 2004; COD 1533050). That crystal had deuterium in place of hydrogen. The relaxed volume is 0.9% smaller. In the measured cell, the relaxed fractional coordinates put every atom within 0.02 Å of its measured place."], "notes_on_the_results": {"notes": ["Relaxed KBH₄: space group P4_2/nmc, 12 atoms in the primitive cell, 11.91 Å³ per atom, 1.25 g/cm³", "Neighbours: K has 12 H (4 at 2.76 and 8 at 2.78 Å). B has 4 H at 1.22 Å. H has 1 B at 1.22 Å and 3 K (1 at 2.76 and 2 at 2.78 Å).", "Formation energy: −0.464 eV per atom, from bcc K (space group Im-3m), α-rhombohedral B (space group R-3m) and H₂ molecules.", "Magnetism: no moments.", "r²SCAN had relaxed the crystal to 11.95 Å³ per atom.", "Band gap (r²SCAN0): 8.38 eV, indirect, from Γ to M. The least direct gap is 8.40 eV, at a point near k = (0, 0, 0.17). On this structure r²SCAN's gap is 6.56 eV, and its least direct gap is 6.58 eV. Here k is in the reciprocal axes of the conventional cell."]}, "run_times": {"this_calculation": ["r²SCAN single point, 4 runs (12 atoms): from 3 s (32 k-points) to 4 s (256 k-points) on 4 vCPUs (AMD EPYC), summing to 15 s.", "r²SCAN relaxation (12 atoms, 64 k-points, 5 steps): 4 s on 4 vCPUs (AMD EPYC).", "r²SCAN0 relaxation (12 atoms, 32 k-points, 4 steps): 16 s on 16 vCPUs (Intel Xeon).", "r²SCAN single point with band energies, 3 runs (12 atoms, 64 k-points): from 3 s (bands at 20 k-points) to 4 s (bands at 66 k-points) on 4 vCPUs (AMD EPYC), summing to 10 s.", "r²SCAN0 single point with band energies (12 atoms, 32 k-points, bands at 2 k-points): 8 s on 16 vCPUs (Intel Xeon).", "Together these used 8.3 vCPU-minutes."]}}